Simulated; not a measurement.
{"formula": "ZnMoO4", "space_group": "P-1", "property": "surface energy and band edges", "of": {"face": "(0 1 -1)", "termination": "O, with 2 O at 0.14 Å beneath it as cut"}, "method": {"name": "r²SCAN on a slab, with HSE06 for the band edges that are marked so", "program": "dft", "known_error": "In our tests on ten faces, ionisation energies were on average 0.4 eV off in HSE06 and 0.8 in r²SCAN, and up to 1.1 and 1.7 too low (MgO), and seven faces' affinities 0.3 and 0.4 eV off on average, and up to 0.9 and 1.2; the surface energy is untested."}, "notes": ["The cut breaks 7.7 Zn–O (2.02 to 2.24 Å) bonds per nm², for the two new faces together.", "The slab is bare and stoichiometric. A learned potential (PET-OMat) chose its cut and starting positions, from which r²SCAN relaxed it, with its middle held. A reconstruction may have been missed.", "The remaining notes are on the crystal's structure and ground state.", "In a wide-gap oxide of Ti, V, Nb, Ta, Mo or W, the gap in r²SCAN is typically 0 to 15% below the measured edge of absorption, by our tests."], "values": {"surface_energy_J_per_m2": 0.32, "ionisation_energy_eV": 7.55, "electron_affinity_eV": 3.65, "ionisation_energy_hse06_eV": 8.41, "electron_affinity_hse06_eV": 3.31, "gap_at_face_eV": 3.9, "tensile_surface_stress_averaged_over_directions_N_per_m": 1.5, "outer_atoms_move_out_from_slab_middle_A": {"O": -0.04}}, "structure": {"cell": {"a": 6.955, "b": 8.34, "c": 9.695, "alpha": 96.58, "beta": 107.02, "gamma": 101.71}, "sites": [["Zn", "2i", 0.0322, 0.1144, 0.2877], ["Zn", "2i", 0.2537, 0.6952, 0.9099], ["Zn", "2i", 0.4662, 0.3056, 0.512], ["Mo", "2i", 0.0226, 0.2964, 0.625], ["Mo", "2i", 0.3003, 0.3969, 0.1602], ["Mo", "2i", 0.4943, 0.0108, 0.2433], ["O", "2i", 0.0221, 0.123, 0.7141], ["O", "2i", 0.0487, 0.2681, 0.1432], ["O", "2i", 0.1425, 0.2723, 0.4837], ["O", "2i", 0.1523, 0.4805, 0.7531], ["O", "2i", 0.2347, 0.7005, 0.4612], ["O", "2i", 0.2546, 0.5619, 0.0725], ["O", "2i", 0.2643, 0.867, 0.7625], ["O", "2i", 0.3396, 0.9048, 0.0699], ["O", "2i", 0.3507, 0.1372, 0.3181], ["O", "2i", 0.441, 0.289, 0.0768], ["O", "2i", 0.4467, 0.4775, 0.3501], ["O", "2i", 0.4501, 0.135, 0.6465]], "relaxed_in": "r²SCAN", "starting_structure": "a measured one from the Crystallography Open Database", "slab": {"atoms": 108, "thickness_A": 20.0, "surface_cell": {"a": 6.95, "b": 11.42, "gamma": 102.3}}}, "ground_state": {"method": "r²SCAN", "program": "dft", "energy_above_hull_meV_per_atom": 0, "magnetic_order": "none"}, "run_times": {"this_property": ["The learned potential PET-OMat, first guess at the structure, which DFT may not use (36 atoms): 10 s on 4 vCPUs (Intel Xeon).", "The learned potential PET-OMat, screening and relaxations of candidate slabs, 3 runs (at most 128 atoms): from 2.7 min (1 face) to 18 min (13 faces) on 16 vCPUs (AMD EPYC), summing to 25 min.", "r²SCAN relaxation in a fixed cell, 8 runs (6 k-points, cell with vacuum): from 2.8 min (72 atoms, 5 steps) to 12 min (108 atoms, 6 steps) on 16 vCPUs (AMD EPYC), summing to 47 min.", "r²SCAN single point, 16 runs: from 11 s (36 atoms, 24 k-points) to 3.1 min (108 atoms, 9 k-points, cell with vacuum) on 16 vCPUs (AMD EPYC), summing to 18 min.", "r²SCAN single point with band energies, 5 runs: from 13 s (36 atoms, 18 k-points, bands at 1 k-point) to 12 min (108 atoms, 9 k-points, bands at 17 k-points, cell with vacuum) on 16 vCPUs (AMD EPYC), summing to 29 min.", "r²SCAN single point with band energies (36 atoms, 12 k-points, bands at 1 k-point): 19 s on 4 vCPUs (AMD EPYC).", "HSE06 single point with band energies (36 atoms, 12 k-points, bands at 4 k-points): 5.3 min on 16 vCPUs (AMD EPYC).", "HSE06 single point, 2 runs (72 atoms, 4 k-points, cell with vacuum): 15 to 16 min each on 32 vCPUs (AMD EPYC).", "HSE06 single point, 2 runs (72 atoms, 4 k-points, cell with vacuum): 43 to 72 min each on 16 vCPUs (AMD EPYC).", "Together these used 80 vCPU-hours.", "These runs were for 4 cuts of its faces together."]}}